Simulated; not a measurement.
{"formula": "LaAu2Sn", "space_group": "P6_3/mmc", "property": "Mössbauer parameters", "of": {"nucleus": "197Au"}, "method": {"name": "r²SCAN", "program": "dft", "known_error": "Those of linear gold(I) were 11 to 38% too small, and those of square-planar gold(III) up to 1.9 mm/s off, most of all where the measured one is near zero."}, "notes": ["Spin–orbit coupling is left out, which can move the gradients at and beside Au and Sn. In our tests it moved some heavy elements' by next to nothing, and Bi's in Bi₂Se₃ by over half.", "The line was fitted to shifts from −1.47 to +2.45 mm/s, so one outside that range may be further off."], "structure": {"cell": {"a": 4.76, "c": 9.847}, "sites": [["La", "2c", "1/3", "2/3", 0.25], ["Au", "4f", "1/3", "2/3", 0.5975], ["Sn", "2a", 0, 0, 0]], "relaxed_in": "r²SCAN", "starting_structure": "a calculated one from the Open Quantum Materials Database"}, "values": {"sites": {"Au": {"isomer_shift_mm_per_s": null, "quadrupole_splitting_mm_per_s": -0.08, "Vzz_1e21_V_per_m2": -0.76, "asymmetry": 0, "Vzz_axis": "along c (towards a neighbouring Au)"}}}, "ground_state": {"method": "r²SCAN", "program": "dft", "energy_above_hull_meV_per_atom": 1, "magnetic_order": "none"}, "notes_on_the_results": {"notes": ["The parameters are for atoms at rest. Velocities are for the γ ray of 77.3 keV. The splitting has the sign of eQVzz, for the ground level's tabulated quadrupole moment Q of +547 mb (Stone, IAEA, INDC(NDS)-0833, 2021).", "At Au the isomer shift comes out as +4.53 mm/s.", "At Au, a coarser mesh of k-points changes the quadrupole splitting by 0.01 mm/s.", "By Löwdin's projections in the DFT code, Au's d orbitals hold 9.63 electrons, and dxy + dx²−y² − (dxz + dyz)/2 − dz² is −0.03, with z along the axis of Vzz. These counts move charge from anions to cations, so they compare only between sites with like neighbours, and to about 0.03 electron. A positive imbalance makes Vzz more positive, but uneven p orbitals, which aren't counted, often outweigh it.", "The isomer shift is against a source in Pt, from the density at the nucleus by a straight line that is fitted to the measured shifts of 12 sites. It misses those by nearly a fifth of their range, so the shift isn't given as a value."]}, "run_times": {"this_property": ["r²SCAN single point with electric field gradients (8 atoms, 2,601 k-points): 2.1 min on 4 vCPUs (Intel Xeon).", "r²SCAN single point with electric field gradients on a coarser k-mesh as a check (8 atoms, 1,372 k-points): 90 s on 4 vCPUs (Intel Xeon).", "r²SCAN single point (8 atoms, 605 k-points): 21 s on 4 vCPUs (AMD EPYC).", "Together these used 16 vCPU-minutes."]}}